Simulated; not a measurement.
{"film": "amorphous InGaZnO₄ (cooled at 270 K/ps)", "defect": "one H in an oxygen vacancy", "method": "Plane-wave PAW DFT in VASP 6.6.1, with the potentials In_d, Ga_d_GW, Zn, O and H, at 450 eV, in a periodic amorphous cell of about 72 metal atoms, made self-consistent at the one k-point (¼, ¼, ¼). Each run begins with a rough one in PBEsol, which in a charged cell gives a BRMIX warning, as it starts from neutral atoms. Every run is a single point at a structure that r²SCAN relaxed in our DFT code, in a cell that a learned potential had quenched. A defect's structure is a minimum from a search about one site. It needn't be the lowest there, nor its charge the stable one. The cell has one defect for about 100 O, and a uniform background cancels any charge. Its O are matched to the perfect film's by the least movement, which also names any vacant site, and a distance from the defect is from the nearest of that site and its H. r²SCAN and LAK are meta-GGAs, and HSE06 is a screened hybrid. A shift is a core electron's binding energy, as XPS sees it, less its element's mean in the perfect cell. An initial-state shift has no hole, and is that of the depth of r²SCAN's 1s level, for the metals too. A shift with the hole comes from the cost in total energy of taking an electron from one atom's O 1s, In 3d, Ga 2p or Zn 2p shell and out of the cell, while the valence electrons relax, without spin, and the atoms and the other core electrons are held. That cost less the 1s level's depth is set against its mean over eight O, or two atoms of that metal, drawn at random from the perfect cell, and the difference is added to the initial-state shift. A defect's cell is aligned with the perfect one on the levels of the half of the atoms that lie furthest from the defect. The atoms described are any hydroxyl's O, the nearest metal to any H on metal and, where electrons are trapped, the nearby metal or pair of metals whose spheres gain most s electrons in r²SCAN. Beside an H, those must also match the metals that hold the electrons in our DFT code. If that leaves no O or no metal, the most changed one is added, which is that within 4 Å whose 1s level the defect moves most, up or down. In, Ga and Zn count as bonded to O within 2.65, 2.35 and 2.5 Å, and to H within 2.45, 2.2 and 2.25, and H to O within 1.3. Sites with no such form, which can be most of them, give no value. Two sites that lead to one form count once, and a quantity is over those that have it in all its methods.", "film's_making": "The film is modelled by 8 cubic, periodic and stoichiometric cells of 168 atoms, with no surface and no hydrogen of their own. A learned potential cooled each from a melt, at 270 K/ps from 1,900 to 700 K, at no pressure. r²SCAN relaxed the cells to zero pressure, though a cube keeps a shear stress of about 1 GPa, and aged them: it put a vacancy (neutral, and +2) or a proton at each O, or a hydride beside each metal atom, relaxed, undid that and relaxed again, and kept any form that was over 0.04 eV lower with no O–O or metal–metal bond. A wider search can still find lower ones. A sputtered or ALD film isn't made so, and its structure may differ.", "known_errors": "An initial-state shift can have the wrong sign beside a defect: in our first 450 or so defects, r²SCAN's hole added 0.4 to 1.0 eV at a hydroxyl, and took 0.3 to 1.0 eV from a metal with trapped electrons, 0.2 ± 0.1 from a hydride's metal and 0.1 ± 0.2 from an O beside a vacancy. Beside a charged defect that was alone, with no free carriers, the shifts would be roughly 0.2 eV higher for each positive charge and lower for each negative one, which can be 100% of them, and that isn't added. The few drawn atoms leave the zero of the shifts with a hole unsure by about 0.04 eV, or 8% of a shift of 0.5 eV. In five defects' cells, a cutoff of 600 eV or four k-points moved r²SCAN's shifts by at most 0.01 eV, or 2% of their mean size. Between gases, such shifts were within about 5% of those of PySCF with all electrons, though each metal had only two or three gases. No larger cell was tried, and no second code has repeated a film.", "lab_check": "Against hydroxyls' measured O 1s shifts in eight crystalline hydroxides and oxyhydroxides, r²SCAN's were 14% (0.16 eV) off on average, mostly too small, which passes our bar of 25%. LAK's and HSE06's were 12% off. In amorphous InGaZnO₄, ZnGa₂O₄ and ZnAl₂O₄, seven separations of O 1s from a metal's line, less the same in that metal's own oxide, were 92% (0.23 eV) off in r²SCAN, which misses that bar, though the sources themselves scatter by 0.1 to 0.3 eV. The shifts of metal–metal bonds in GaSe and InSe had the right sign and were 33% too small, but are too few for a test. No shift at a vacancy or a hydride was checked.", "summary_of": "XPS shifts", "density_g/cm³": 5.75, "cells": 8, "the Ga 2p shift of a metal with a share of the trapped electrons at charge −1 (with two electrons trapped on metals), with the hole, in eV": {"values": 7, "how_many_of_those_are_of_a_form_that": {"is shallow in r²SCAN, and may ionise in a larger cell": 4, "lies over another that a wider search found at its site": 4, "is of a sort that in HSE06 is almost never as stable as charge +1, except in Ga-rich films with no In": 7, "leaves a lasting rearrangement of the film": 2}, "mean": {"r²SCAN": -0.74, "LAK": -0.78, "HSE06": -0.83}, "standard_deviation": {"r²SCAN": 0.36, "LAK": 0.38, "HSE06": 0.44}, "most": {"r²SCAN": -0.25, "LAK": -0.31, "HSE06": -0.26}}, "the Ga 2p shift of the nearest metal to an H on metal at charge +1, with the hole, in eV": {"values": 14, "how_many_of_those_are_of_a_form_that": {"leaves a lasting rearrangement of the film": 3}, "mean": {"r²SCAN": 0.03, "LAK": 0.03, "HSE06": 0.02}, "standard_deviation": {"r²SCAN": 0.39, "LAK": 0.41, "HSE06": 0.42}, "least": {"r²SCAN": -0.74, "LAK": -0.79, "HSE06": -0.81}, "most": {"r²SCAN": 0.7, "LAK": 0.7, "HSE06": 0.73}, "mean_by_the_atom's_neighbours,_or_for_a_hydroxyl's_H_by_its_O's": {"3 O and 1 H (9 values)": {"r²SCAN": -0.06, "LAK": -0.08, "HSE06": -0.08}, "4 O and 1 H (4 values)": {"r²SCAN": 0.3, "LAK": 0.32, "HSE06": 0.32}}}, "the Ga 2p shift of the nearest metal to an H on metal at charge −1 (with two electrons trapped on metals), with the hole, in eV": {"values": 14, "how_many_of_those_are_of_a_form_that": {"leaves a lasting rearrangement of the film": 6, "is of a sort that in HSE06 is almost never as stable as charge +1, except in Ga-rich films with no In": 14, "is shallow in r²SCAN, and may ionise in a larger cell": 10, "lies over another that a wider search found at its site": 6, "relaxes to another structure in HSE06": 1}, "mean": {"r²SCAN": -0.16, "LAK": -0.17, "HSE06": -0.19}, "standard_deviation": {"r²SCAN": 0.22, "LAK": 0.24, "HSE06": 0.24}, "least": {"r²SCAN": -0.75, "LAK": -0.83, "HSE06": -0.81}, "most": {"r²SCAN": 0.11, "LAK": 0.09, "HSE06": 0.12}, "mean_by_the_atom's_neighbours,_or_for_a_hydroxyl's_H_by_its_O's": {"3 O and 1 H (9 values)": {"r²SCAN": -0.18, "LAK": -0.21, "HSE06": -0.23}, "4 O and 1 H (4 values)": {"HSE06": -0.14}}}, "the In 3d shift of a metal with a share of the trapped electrons at charge −1 (with two electrons trapped on metals), with the hole, in eV": {"values": 28, "how_many_of_those_are_of_a_form_that": {"leaves a lasting rearrangement of the film": 15, "is of a sort that in HSE06 is almost never as stable as charge +1, except in Ga-rich films with no In": 28, "is shallow in r²SCAN, and may ionise in a larger cell": 16, "lies over another that a wider search found at its site": 9, "relaxes to another structure in HSE06": 2}, "mean": {"r²SCAN": -0.35, "LAK": -0.37, "HSE06": -0.41}, "standard_deviation": {"r²SCAN": 0.38, "LAK": 0.39, "HSE06": 0.42}, "least": {"r²SCAN": -0.99, "LAK": -1.0, "HSE06": -1.2}, "most": {"r²SCAN": 0.43, "LAK": 0.41, "HSE06": 0.46}, "mean_by_the_atom's_neighbours,_or_for_a_hydroxyl's_H_by_its_O's": {"3 O (10 values)": {"r²SCAN": -0.31, "LAK": -0.34, "HSE06": -0.36}, "4 O (9 values)": {"r²SCAN": -0.41, "LAK": -0.42, "HSE06": -0.47}, "5 O (7 values)": {"r²SCAN": -0.46, "LAK": -0.48, "HSE06": -0.55}}}, "the O 1s shift of the most changed O within 4 Å at charge +1, with the hole, in eV": {"values": 24, "how_many_of_those_are_of_a_form_that": {"leaves a lasting rearrangement of the film": 7}, "standard_deviation": {"r²SCAN": 0.41, "LAK": 0.42, "HSE06": 0.43}, "least": {"r²SCAN": -0.71, "LAK": -0.74, "HSE06": -0.79}, "most": {"r²SCAN": 0.75, "LAK": 0.74, "HSE06": 0.76}, "mean_by_the_atom's_neighbours,_or_for_a_hydroxyl's_H_by_its_O's": {"GaZn2 (3 values)": {"r²SCAN": -0.28, "LAK": -0.29, "HSE06": -0.32}, "In2Ga (3 values)": {"r²SCAN": 0.34, "LAK": 0.36, "HSE06": 0.37}, "In2GaZn (3 values)": {"r²SCAN": 0.27, "LAK": 0.27, "HSE06": 0.28}}}, "the O 1s shift of the most changed O within 4 Å at charge −1 (with two electrons trapped on metals), with the hole, in eV": {"values": 26, "how_many_of_those_are_of_a_form_that": {"leaves a lasting rearrangement of the film": 13, "is of a sort that in HSE06 is almost never as stable as charge +1, except in Ga-rich films with no In": 26, "is shallow in r²SCAN, and may ionise in a larger cell": 16, "lies over another that a wider search found at its site": 10, "relaxes to another structure in HSE06": 1}, "mean": {"r²SCAN": -0.28, "LAK": -0.3, "HSE06": -0.31}, "standard_deviation": {"r²SCAN": 0.55, "LAK": 0.56, "HSE06": 0.58}, "most": {"r²SCAN": 0.81, "LAK": 0.78, "HSE06": 0.81}, "mean_by_the_atom's_neighbours,_or_for_a_hydroxyl's_H_by_its_O's": {"GaZn2 (3 values)": {"r²SCAN": 0.02, "LAK": -0.02, "HSE06": -0.03}, "InGa2 (4 values)": {"r²SCAN": -0.04, "LAK": -0.03, "HSE06": -0.03}, "InGaZn (3 values)": {"r²SCAN": -0.34, "LAK": -0.37, "HSE06": -0.38}}}, "the Zn 2p shift of a metal with a share of the trapped electrons at charge −1 (with two electrons trapped on metals), with the hole, in eV": {"values": 11, "how_many_of_those_are_of_a_form_that": {"is shallow in r²SCAN, and may ionise in a larger cell": 9, "lies over another that a wider search found at its site": 5, "is of a sort that in HSE06 is almost never as stable as charge +1, except in Ga-rich films with no In": 11, "leaves a lasting rearrangement of the film": 6}, "mean": {"r²SCAN": -0.06, "LAK": -0.09}, "standard_deviation": {"r²SCAN": 0.43, "LAK": 0.46, "HSE06": 0.49}, "most": {"r²SCAN": 0.54, "LAK": 0.51, "HSE06": 0.56}}, "the Zn 2p shift of the nearest metal to an H on metal at charge +1, with the hole, in eV": {"values": 8, "how_many_of_those_are_of_a_form_that": {"leaves a lasting rearrangement of the film": 3}, "mean": {"r²SCAN": 0.23, "LAK": 0.23, "HSE06": 0.24}, "standard_deviation": {"r²SCAN": 0.37, "LAK": 0.38, "HSE06": 0.38}, "least": {"r²SCAN": -0.16, "LAK": -0.22, "HSE06": -0.17}, "most": {"r²SCAN": 0.87, "LAK": 0.88, "HSE06": 0.91}}, "the Zn 2p shift of the nearest metal to an H on metal at charge −1 (with two electrons trapped on metals), with the hole, in eV": {"values": 9, "how_many_of_those_are_of_a_form_that": {"is of a sort that in HSE06 is almost never as stable as charge +1, except in Ga-rich films with no In": 9, "leaves a lasting rearrangement of the film": 6, "is shallow in r²SCAN, and may ionise in a larger cell": 5, "lies over another that a wider search found at its site": 3}, "mean": {"r²SCAN": 0.25, "LAK": 0.23, "HSE06": 0.22}, "standard_deviation": {"r²SCAN": 0.2, "LAK": 0.2, "HSE06": 0.21}, "least": {"r²SCAN": 0.01, "LAK": 0.0, "HSE06": -0.03}, "most": {"r²SCAN": 0.67, "LAK": 0.67, "HSE06": 0.68}}, "the change from the perfect film in the mean initial-state shift of the O within 4 Å of the defect at charge +1, in eV": {"values": 24, "how_many_of_those_are_of_a_form_that": {"leaves a lasting rearrangement of the film": 7}, "mean": {"r²SCAN": 0.11}, "least": {"r²SCAN": -0.24}, "most": {"r²SCAN": 0.34}}, "the change from the perfect film in the mean initial-state shift of the O within 4 Å of the defect at charge −1 (with two electrons trapped on metals), in eV": {"values": 26, "how_many_of_those_are_of_a_form_that": {"leaves a lasting rearrangement of the film": 13, "is of a sort that in HSE06 is almost never as stable as charge +1, except in Ga-rich films with no In": 26, "is shallow in r²SCAN, and may ionise in a larger cell": 16, "lies over another that a wider search found at its site": 10, "relaxes to another structure in HSE06": 1}, "mean": {"r²SCAN": -0.05}, "standard_deviation": {"r²SCAN": 0.12}, "least": {"r²SCAN": -0.25}, "most": {"r²SCAN": 0.21}}, "the change from the perfect film in the number of the cell's O with an initial-state shift of over +0.8 eV at charge +1": {"values": 24, "how_many_of_those_are_of_a_form_that": {"leaves a lasting rearrangement of the film": 7}, "mean": {"r²SCAN": 0.04}, "standard_deviation": {"r²SCAN": 1.12}, "least": {"r²SCAN": -3.0}, "most": {"r²SCAN": 2.0}}, "the change from the perfect film in the number of the cell's O with an initial-state shift of over +0.8 eV at charge −1 (with two electrons trapped on metals)": {"values": 26, "how_many_of_those_are_of_a_form_that": {"leaves a lasting rearrangement of the film": 13, "is of a sort that in HSE06 is almost never as stable as charge +1, except in Ga-rich films with no In": 26, "is shallow in r²SCAN, and may ionise in a larger cell": 16, "lies over another that a wider search found at its site": 10, "relaxes to another structure in HSE06": 1}, "mean": {"r²SCAN": -0.92}, "standard_deviation": {"r²SCAN": 1.49}, "least": {"r²SCAN": -4.0}, "most": {"r²SCAN": 1.0}}}